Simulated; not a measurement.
{"formula": "RbNa2AgO2", "space_group": "Pnnm", "property": "orbital make-up of the electronic states", "method": {"name": "r²SCAN, with Löwdin's projections of the states", "program": "our DFT code", "known_error": "In our tests on 61 crystals, our DFT code and VASP agreed within 0.05 eV on a centre and 1 point on a share nine times in ten, but another choice of orbitals often changes a share by 10 to 60% of itself, and typically moves a centre by 0.1 eV, or by 0.3 for an early metal's d and 0.7 for a metal's p."}, "notes": ["Our DFT code projects the states on free atoms' orbitals, made orthogonal by Löwdin's method, and our own script averages over energy, so counts and shares are approximate.", "A shell's centre is the mean energy of the middle 80% of its filled states, over all its element's atoms, and its marks are the means around their 10% and 90% points. Its count includes its share of the bonds, so a formally empty shell has one too.", "What a shell has below the lowest energy that is counted, as in the 2s bands of N, O and F, is left out, so its count can be short.", "Energies are from the valence-band top, and states are counted down to −12 eV, or −17 for Rb 4p. A shell may have gaps between its marks, so its centre is a mean and needn't be a level. Weight in a distant band can pull a mark far out, and the centre too.", "The shares of the highest filled and the lowest empty state are means over any states that are degenerate with them. Those within 0.3 eV can differ, since a flatter band nearby can outweigh that state.", "These states are calculated without spin–orbit coupling, which would split Rb 4p.", "The remaining notes are on the crystal's structure and ground state.", "r²SCAN puts Cu's and Ag's filled d levels too high, so such a compound's gap is typically 0.8 to 1.5 eV too narrow, and can close."], "caution": "Some of these results are doubtful; see the notes after them.", "values": {"filled_shells": {"Rb 4p": {"electrons_per_atom": 6.0, "centre_eV": -10.53, "lower_mark_eV": -10.7, "upper_mark_eV": -10.3}, "Ag 4d": {"electrons_per_atom": 9.6, "centre_eV": -3.39, "lower_mark_eV": -4.1, "upper_mark_eV": -1.5}, "O 2p": {"electrons_per_atom": 5.3, "centre_eV": -1.16, "lower_mark_eV": -3.5, "upper_mark_eV": -0.1}}, "shares_within_0.3_eV_of_the_valence_band_top_percent": {"O 2p": 78, "Ag 4d": 17, "the rest": 4}, "shares_within_0.3_eV_of_the_conduction_band_bottom_percent": {"O 2p": 19, "Ag 4d": 15, "the rest": 66}, "shares_of_the_highest_filled_state_percent": {"O 2p": 82, "Ag 4d": 16, "the rest": 2}, "shares_of_the_lowest_empty_state_percent": {"Ag 4d": 18, "O 2p": 16, "the rest": 65}}, "structure": {"cell": {"a": 5.647, "b": 10.039, "c": 3.993}, "sites": [["Rb", "2a", 0, 0, 0], ["Na", "4g", 0.43, 0.2291, 0], ["Ag", "2c", 0, 0.5, 0], ["O", "4g", 0.2272, 0.6559, 0]], "relaxed_in": "r²SCAN", "starting_structure": "a calculated one, made by putting other elements into a structure from the Materials Project or the Crystallography Open Database and relaxing it with the learned potential PET-OMat"}, "ground_state": {"method": "r²SCAN", "program": "our DFT code", "energy_above_hull_meV_per_atom": 12, "magnetic_order": "none"}, "notes_on_the_results": {"notes": ["The highest energy at which Rb 4p holds most of the states is −10.27 eV, and the next band begins 5.80 eV above that.", "The rest of the states lies in shells that aren't named, such as most elements' outer s, or in no orbital, as between the atoms. At the conduction-band bottom it is so large that the named shells are a poor description. Most metals' empty p shells aren't projected on, so their neighbours' counts and shares take in part of that weight."]}, "run_times": {"this_property": ["Our DFT code, r²SCAN single point with density of states (12 atoms, 105 k-points, 840-point k-mesh for the density of states): 20 s on 16 vCPUs (Intel Xeon)."]}}